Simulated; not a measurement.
{"formula": "BaLaRh4", "space_group": "F-43m", "property": "optical response and colour of a metal", "method": {"name": "r²SCAN", "program": "dft", "known_error": "In our tests on 21 metals, its reflectance near 633 nm missed the measured one by 4 percentage points in the median, but by 19 to 28 in copper, TiN and AuAl₂, and in an earlier test by 38 in VN."}, "notes": ["The spectrum is that of independent particles, without local fields or spin–orbit coupling. The free electrons' damping isn't calculated, but taken as 0.1 eV. The transitions between bands are smeared by 0.1 eV, and their lifetimes, which would smooth peaks and dips, are left out.", "A reflectance is a flat surface's at normal incidence, and the colour is that of its mirror reflection in daylight. They and ε are means over polarisations. The film is free-standing and has that mean ε, and the sunlight is AM1.5G. The sphere is far smaller than the wavelength, and a value for a range is a mean over photon energy. The dip is the lowest clear local minimum from 390 to 750 nm, and its place is only rough.", "r²SCAN misplaces the f levels of La, so the transitions from or to them are unreliable.", "The lowest plasmon is taken as the first energy at which ε₁ rises through zero with an ε₂ under 2, or under 5 if that zero is sharp. The strongest peak of energy loss can lie far higher. Over 8 eV ε₁ often grazes zero, so the plasmon can be many eV wide, and another zero could have counted. Its energy hasn't been tested against measurement."], "structure": {"cell": {"a": 7.741}, "sites": [["Ba", "4a", 0, 0, 0], ["La", "4c", 0.25, 0.25, 0.25], ["Rh", "16e", 0.6247, 0.6247, 0.6247]], "relaxed_in": "r²SCAN", "starting_structure": "a calculated one from the Alexandria database"}, "values": {"unscreened_plasma_energy_of_free_electrons_eV": 4.04, "lowest_plasmon_eV": 9.11, "interband_onset_eV": null, "reflectance_percent": {"450 nm": 47, "550 nm": 52, "633 nm": 66, "650 nm": 68}, "permittivity_at_633_nm": {"ε1": -11, "ε2": 20}, "dip_in_reflectance": {"wavelength_nm": 450, "reflectance_percent": 47}, "interband_ε2": {"0.5 eV": 52, "0.75 eV": 62, "1 eV": 51, "1.25 eV": 30, "1.5 eV": 32, "2 eV": 18, "3 eV": 17, "5 eV": 8.7}, "plasmonic_quality_−ε1/ε2_at_633_nm": 0.54, "colour_CIELAB": {"L*": 79, "a*": 5, "b*": 7, "C*": 9}, "sunlight_absorbed_by_an_opaque_piece_percent": 39, "daylight_through_a_10_nm_film_percent": 26, "absorption_of_a_small_sphere_in_water_um2_per_um3": {"400 to 700 nm": 15, "700 to 1350 nm": 4.0}, "mean_interband_ε2_from_800_to_2500_nm": 45}, "ground_state": {"method": "r²SCAN", "program": "dft", "energy_above_hull_meV_per_atom": 21, "magnetic_order": "none"}, "notes_on_the_results": {"notes": ["The mean ε₁ first rises through zero at 0.63 eV, but with an ε₂ of 62 that is too damped to count as a plasmon. The lowest zero that is sharp, or has little loss, is the plasmon at 9.11 eV.", "The mean ε₂ of the transitions between bands is already over 1 at 0.3 eV, the lowest energy that is looked at, so no onset is given. A clear window, in which it stays under 1 just above the plasmon, is looked for only where the plasmon lies under 5 eV.", "The absorption of a small sphere of it in water has no strong, clear peak between 0.5 and 5 eV, but rises to 60 μm² per μm³ by 5 eV. The sphere's plasmon needs ε₁ near −3.5 and a small ε₂."]}, "run_times": {"this_property": ["r²SCAN single point with independent-particle optics (6 atoms, 8×8×8 k-mesh, 72 empty bands): 5.0 min on 4 vCPUs (AMD EPYC)."]}}